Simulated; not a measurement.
{"formula": "Ba2BiPtO6", "space_group": "Fm-3m", "property": "magnetic ground state among collinear orders", "method": {"name": "r²SCAN", "program": "dft", "known_error": "On oxides and halides that come out as metals without a U in our tests, it told rightly whether a magnet has a net moment or is an antiferromagnet in 25 of 44, and gave moments to 32 of 38 that have no magnetic order. Its competing phases and elements may have used any of our builds. Put on one zero, their energies agreed within 0.13 meV per atom in nine of ten, but about one magnetic run in fifty ended in another state."}, "notes": ["The moments are spins alone, and a site's is that within a sphere whose radius is about 0.4 of its atom's shortest bond.", "The values with spin–orbit coupling rest on a further run, with no atom moved and the spins started along c. All the others leave it out.", "Without a U, r²SCAN can turn an insulating oxide or halide with moments into a metal.", "r²SCAN can give a metal moments that are too large, or that the real one lacks, and can choose the wrong order."], "caution": "Some of these results are doubtful; see the notes after them.", "values": {"magnetic_order": "ferromagnetic", "kind_of_order_is_decided_in_this_method": true, "net_moment_μB_per_formula_unit": 0.58, "magnetisation_T": 0.045, "site_moments_μB": {"Pt": 0.2, "O": 0.05}, "spin_polarisation_at_fermi_level_percent": -63, "with_spin_orbit": {"sizes_of_spin_moments_μB": {"Pt": 0.05}, "net_spin_moment_μB_per_formula_unit": 0.14}, "without_it_on_the_same_k_points": {"sizes_of_spin_moments_μB": {"Pt": 0.22}, "net_spin_moment_μB_per_formula_unit": 0.68}, "list_of_orders": [{"order": "parallel spins", "energy_meV_per_magnetic_atom": 0}, {"order": "no moments", "energy_meV_per_magnetic_atom": 21}]}, "structure": {"cell": {"a": 8.438}, "sites": [["Ba", "8c", 0.25, 0.25, 0.25], ["Bi", "4a", 0, 0, 0], ["Pt", "4b", 0.5, 0.5, 0.5], ["O", "24e", 0.2611, 0, 0]], "relaxed_in": "r²SCAN", "starting_structure": "a calculated one from the Open Quantum Materials Database"}, "ground_state": {"method": "r²SCAN", "program": "dft", "energy_above_hull_meV_per_atom": 64}, "notes_on_the_results": {"notes": ["By their coarse meshes of k-points, the list's energies can be several meV off.", "The polarisation is averaged over about 0.1 eV, and is negative since it favours the minority spin.", "This is the lowest state found from eight collinear starts. The list's distances and energies, per Pt, are from rougher runs with fewer k-points, on the structure relaxed from parallel spins. With the full k-points, and relaxed only where that promised a gain, the best other state lies 11.8 meV per Pt higher.", "Spin–orbit coupling takes the ground state's density of states at the Fermi level from 0.55 to 0.71 per eV per atom. So large a change may come from a sharp peak, and is then unreliable."]}}